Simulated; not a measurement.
{"formula": "MgTi2Mo", "space_group": "P4/mmm", "property": "plasma frequency and Fermi velocity", "method": {"name": "r²SCAN", "program": "The DFT code and BoltzTraP2 26.3.1", "known_error": "In our tests on 28 metals, its plasma frequencies missed the measured ones by 13% in the median and were mostly too high, most of all in the magnets Fe and FeSn, at 1.7 and 2.6 times the measured."}, "notes": ["BoltzTraP2 interpolated the bands from 256 irreducible k-points. The sums over the Fermi surface are at 300 K, without spin–orbit coupling. The plasma frequency is Drude's, unscreened. All electrons are taken to have one mean free path λ, which isn't calculated. Correlations that make electrons heavier are left out."], "values": {"plasma_frequency_eV": 3.44, "rms_fermi_velocity_1e5_m_per_s": 3.1, "resistivity_times_mean_free_path_1e-16_ohm_m2": 13.9, "lowest_plasma_frequency_eV": 3.07, "highest_plasma_frequency_eV": 3.61, "resistivity_times_mean_free_path_along_best_axis_1e-16_ohm_m2": 12.6, "resistivity_times_mean_free_path_along_worst_axis_1e-16_ohm_m2": 17.4}, "structure": {"cell": {"a": 3.244, "c": 6.74}, "sites": [["Mg", "1a", 0, 0, 0], ["Ti", "2h", 0.5, 0.5, 0.2911], ["Mo", "1b", 0, 0, 0.5]], "relaxed_in": "r²SCAN", "starting_structure": "a calculated one from the Alexandria database"}, "ground_state": {"method": "r²SCAN", "program": "dft", "energy_above_hull_meV_per_atom": 49, "magnetic_order": "none"}, "notes_on_the_results": {"notes": ["The plasma frequency is 3.61 eV in the ab plane and 3.07 along c, with a root mean square of 3.44. On their own k-mesh, these sums have 0.84 states per eV and atom at the Fermi level.", "The resistivity times λ is 12.6 × 10⁻¹⁶ Ω m² in the ab plane and 17.4 along c, with a harmonic mean of 13.9."]}, "run_times": {"this_property": ["r²SCAN single point with band energies, 3 runs (4 atoms, 576 k-points): from 8 s (bands at 108 k-points) to 14 s (bands at 320 k-points) on 4 vCPUs (AMD EPYC), summing to 31 s.", "BoltzTraP2, band interpolation and Boltzmann transport, 2 runs (4 atoms, 5 bands): 3 s (108 irreducible k-points) and 5 s (256 irreducible k-points) on 4 vCPUs (AMD EPYC).", "Together these used 2.6 vCPU-minutes."]}}